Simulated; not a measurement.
{"formula": "YPt3Ga2", "space_group": "P6_3/mmc", "property": "orbital make-up of the electronic states", "method": {"name": "r²SCAN, with Löwdin's projections of the states", "program": "our DFT code", "known_error": "In our tests on 61 crystals, our DFT code and VASP agreed within 0.05 eV on a centre and 1 point on a share nine times in ten, but another choice of orbitals often changes a share by 10 to 60% of itself, and typically moves a centre by 0.1 eV, or by 0.3 for an early metal's d and 0.7 for a metal's p."}, "notes": ["Our DFT code projects the states on free atoms' orbitals, made orthogonal by Löwdin's method, and our own script averages over energy, so counts and shares are approximate.", "A shell's centre is the mean energy of the middle 80% of its filled states, over all its element's atoms, and its marks are the means around their 10% and 90% points. Its count includes its share of the bonds, so a formally empty shell has one too.", "Energies are from the Fermi level, and states are counted down to −12 eV, or −17 for Y 4d, Ga 4s and Ga 4p. A shell may have gaps between its marks, so its centre is a mean and needn't be a level. Weight in a distant band can pull a mark far out, and the centre too.", "Densities of states are of both spins, and are converged to about 5%, except beside narrow peaks and in dips. Those at the Fermi level are averaged over about 0.1 eV, so beside a steep edge they take in its tail.", "The rest of the states lies in shells that aren't named, such as most elements' outer s, or in no orbital, as between the atoms. Most metals' empty p shells aren't projected on, so their neighbours' counts and shares take in part of that weight.", "The d shell of Y is wide enough to take in part of the neighbours' states, so its weight in the filled states and at the Fermi level can be too high.", "These states are calculated without spin–orbit coupling, which would split Pt 5d."], "values": {"filled_shells": {"Y 4d": {"electrons_per_atom": 2.0, "centre_eV": -3.22, "lower_mark_eV": -6.8, "upper_mark_eV": -0.6}, "Pt 5d": {"electrons_per_atom": 9.0, "centre_eV": -3.81, "lower_mark_eV": -5.8, "upper_mark_eV": -2.1}, "Ga 4s": {"electrons_per_atom": 1.1, "centre_eV": -7.5, "lower_mark_eV": -10.0, "upper_mark_eV": -2.3}, "Ga 4p": {"electrons_per_atom": 2.3, "centre_eV": -4.1, "lower_mark_eV": -7.7, "upper_mark_eV": -0.8}}, "states_at_the_fermi_level_per_eV_per_atom": 0.33, "mean_states_per_eV_per_atom_in_ranges_from_the_fermi_level": {"−1.5 to 0 eV": 0.33, "−0.3 to 0 eV": 0.28, "0 to 0.3 eV": 0.34, "0 to 1.5 eV": 0.37}, "shares_at_the_fermi_level_percent": {"Pt 5d": 36, "Ga 4p": 23, "Y 4d": 21, "Ga 4s": 5, "the rest": 13}, "states_at_the_fermi_level_per_eV_per_atom_of_its_element": {"Y 4d": 0.42, "Pt 5d": 0.24, "Ga 4s": 0.053, "Ga 4p": 0.23}}, "structure": {"cell": {"a": 4.364, "c": 12.467}, "sites": [["Y", "2b", 0, 0, 0.25], ["Pt", "2a", 0, 0, 0], ["Pt", "4f", "1/3", "2/3", 0.123], ["Ga", "4f", "1/3", "2/3", 0.5846]], "relaxed_in": "r²SCAN", "starting_structure": "a calculated one from the Alexandria database"}, "ground_state": {"method": "r²SCAN", "program": "our DFT code", "energy_above_hull_meV_per_atom": 0, "magnetic_order": "none"}, "notes_on_the_results": {"notes": ["Within 1.5 eV of the Fermi level the density of states, per eV and atom and averaged over about 0.1 eV, is highest (0.45) at the lower end of that range. Within 1.5 eV of the Fermi level it is lowest (0.25) at −0.30 eV."]}, "run_times": {"this_property": ["Our DFT code, r²SCAN single point with density of states (12 atoms, 243 k-points, 1,734-point k-mesh for the density of states): 20 s on 16 vCPUs (AMD EPYC)."]}}